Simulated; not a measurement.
{"formula": "HgSe", "space_group": "F-43m", "property": "the elastic constants, and the bulk, shear and Young's moduli", "method": {"name": "small strains, starting from the crystal as relaxed in rev-vdW-DF2", "program": "VASP 6.6.1", "run_in": "rev-vdW-DF2", "as_run": ["VASP strained the relaxed crystal, in rev-vdW-DF2."], "in_general": "The cell is strained slightly along each independent direction, its atoms are relaxed, and the elastic constants are read from the stresses, in the ground state's own method and magnetic order. The moduli are Hill's means for a dense polycrystal at 0 K. They say how a perfect crystal gives at first, and nothing of when it yields or breaks. Our DFT code, VASP or ABINIT gives the forces and stresses, and our own scripts fit the constants to them. Outside our DFT code they also relax the atoms, and they correct VASP's stress for its cutoff."}, "notes": ["VASP strained the relaxed crystal, in rev-vdW-DF2."], "caution": "Some of these results are doubtful; see the notes after them.", "structure": {"cell": {"a": 6.212}, "sites": [["Hg", "4a", 0, 0, 0], ["Se", "4c", 0.25, 0.25, 0.25]], "relaxed_in": "rev-vdW-DF2", "starting_structure": "a measured one from the Crystallography Open Database"}, "values": {"bulk_modulus_in_GPa": 46, "shear_modulus_in_GPa": 12, "Young's_modulus_in_GPa": 33}, "notes_on_the_results": {"notes": ["Elastic constants in GPa (atoms relaxed under strains of about 2%): C₁₁ = 54.0, C₁₂ = 42.0, C₄₄ = 18.9.", "A polycrystal, by Hill's mean: bulk modulus 46.0 GPa, shear modulus 12.0 GPa, Young's modulus 33.0 GPa, Poisson's ratio 0.38. The crystal is so anisotropic that the mean is only a rough guide, since Reuss's and Voigt's bounds put the shear modulus between 10.2 and 13.8 GPa."]}, "run_times": {"this_calculation": ["The learned potential PET-OMat, finite-difference Hessian to precondition DFT's relaxation, 2 runs (2 atoms): 7 to 8 s each on 4 vCPUs (AMD EPYC).", "VASP, rev-vdW-DF2 relaxation in a fixed cell for the elastic constants, 2 runs (2 atoms, 19×19×19 k-mesh, 3 steps): 4.0 to 5.8 min each on 16 vCPUs (AMD EPYC).", "Together these used 2.6 vCPU-hours."]}}